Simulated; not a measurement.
{"formula": "Mn2GeTe2F2", "space_group": "P-4m2", "property": "Bader charges", "method": {"name": "r²SCAN, with Bader's analysis of the density", "program": "our DFT code", "known_error": "In our tests on over 100 crystals, our DFT code's and VASP's mean charges of an element differed by 0.01 e in the median, and by about 0.3 e at most, in perchlorates, where our DFT code's match a calculation with all the electrons."}, "notes": ["A Bader charge is not an oxidation state: in a salt it's usually smaller, and in an alloy it also counts how the atoms share the space.", "Our own script averages the atoms' charges, and gives any maximum of the density on a bond between two like atoms of a non-metal or metalloid to those atoms.", "The values leave out spin–orbit coupling.", "The remaining notes are on the crystal's structure and ground state.", "With spin–orbit coupling a gap in r²SCAN is usually too narrow, so it needn't be nearer the real one than the gap without.", "r²SCAN can choose the wrong magnetic order, or give one to a crystal that really has none."], "caution": "The crystal's structure or ground state is in some doubt; see the notes after the results.", "structure": {"cell": {"a": 3.82, "c": 9.707}, "sites": [["Mn", "2g", 0, 0.5, 0.3731], ["Ge", "1a", 0, 0, 0], ["Te", "2g", 0, 0.5, 0.7846], ["F", "1c", 0.5, 0.5, 0.5], ["F", "1d", 0, 0, 0.5]], "relaxed_in": "r²SCAN", "starting_structure": "a calculated one from the Open Quantum Materials Database"}, "values": {"mean_charges_e": {"Mn": 1.36, "Ge": 0.41, "Te": -0.71, "F": -0.86}, "mean_basin_volumes_Å3": {"Mn": 12.3, "Ge": 23.5, "Te": 34.9, "F": 11.9}}, "ground_state": {"method": "r²SCAN", "program": "our DFT code", "energy_above_hull_meV_per_atom": 260, "magnetic_order": "antiferromagnetic"}, "notes_on_the_results": {"notes": ["The remaining notes are on the crystal's structure and ground state.", "The ground state's band edges weren't searched for again with spin–orbit coupling, so its gap with that may be too wide.", "Without a U, the gap in r²SCAN of a compound with moments on an open d shell can be several times too narrow."]}, "run_times": {"this_property": ["Our DFT code, r²SCAN single point with Bader charges (28 atoms, 150 k-points, spin-polarised): 70 s on 16 vCPUs (AMD EPYC)."]}}